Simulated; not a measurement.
{"formula": "LaPt2Zn4", "space_group": "P4_2/mnm", "property": "relaxed structure and formation energy", "method": {"name": "r²SCAN", "program": "our DFT code", "known_error": "On alloys and other crystals with few anions or none in our tests, it missed measured formation enthalpies by 0.05 eV per atom and volumes by 1.5% on average. Its competing phases and elements may have used any of our builds. Put on one zero, their energies agreed within 0.13 meV per atom in nine of ten, but about one magnetic run in fifty ended in another state."}, "notes": ["A learned potential took the relaxation's first steps, and DFT finished it. No distortion of lower symmetry was looked for, except any that an order of spins or orbitals brings, so the crystal may be unstable against one.", "The values with spin–orbit coupling rest on a further run, with no atom moved. All the others leave it out. In our tests on six compounds, our DFT code and VASP differed by 0.01 eV per atom on average in the coupling's effect on the formation energy.", "The hull is built from a list of measured and predicted phases of these elements, in the same method. Most of those were relaxed by a learned potential and then loosely by DFT, which in a few left the potential's cell as it was.", "In our tests the cohesive energies of 22 transition metals missed by 0.4 eV per atom on average, and a compound carries its elements' errors in proportion.", "The states at the Fermi level are averaged over about 0.1 eV.", "The formation energy is relative to double hcp La, fcc Pt and hcp Zn.", "Our list of phases has no other structure of this formula, so none was compared."], "structure": {"cell": {"a": 7.629, "c": 4.227}, "sites": [["La", "2a", 0, 0, 0], ["Pt", "4f", 0.2792, 0.2792, 0], ["Zn", "8i", 0.1485, 0.592, 0]], "relaxed_in": "r²SCAN", "before_relaxation": {"source": "a calculated one from the Alexandria database", "space_group": "P4_2/mnm", "cell": {"a": 7.676, "c": 4.29}, "sites": [["La", "2a", 0, 0, 0], ["Pt", "4f", 0.2795, 0.2795, 0], ["Zn", "8i", 0.1492, 0.5935, 0]]}}, "values": {"formation_energy_eV_per_atom": -0.74, "energy_above_hull_meV_per_atom": 0, "cohesive_energy_eV_per_atom": 3.77, "band_gap_eV": 0.0, "states_at_fermi_level_per_eV_per_atom": 0.4, "unenhanced_sommerfeld_coefficient_mJ_per_K2_per_mol_of_atoms": 0.94, "density_g_per_cm3": 10.67, "volume_Å3_per_atom": 17.57, "magnetic_order": "none", "formation_energy_with_spin_orbit_eV_per_atom": -0.722, "band_gap_with_spin_orbit_eV": 0.0, "states_at_fermi_level_with_spin_orbit_per_eV_per_atom": 0.4, "dimensions_of_bonding": 3, "is_polar": false, "nearest_neighbours_Å": {"Pt–Zn": 2.59, "La–Pt": 3.01}, "neighbours": {"La": "6 Pt (2 at 3.01 and 4 at 3.18 Å) and 12 Zn (4 at 3.31 and 8 at 3.49 Å)", "Pt": "6 Zn (2 at 2.59 and 4 at 2.61 Å) and 3 La (1 at 3.01 and 2 at 3.18 Å)", "Zn": "3 Pt (1 at 2.59 and 2 at 2.61 Å), 6 Zn (1 at 2.67, 1 at 2.80 and 4 at 2.83 Å) and 3 La (1 at 3.31 and 2 at 3.49 Å) [1 more Pt at 3.41 Å]"}, "lowest_mixture_of_other_formulas": [{"formula": "LaPt2Zn2", "space_group": "I4/mmm", "share_of_atoms": 0.51, "formation_energy_eV_per_atom": -0.898, "structure_is_from": "OQMD"}, {"formula": "LaPt2Zn9", "space_group": "I4_1/amd", "share_of_atoms": 0.49, "formation_energy_eV_per_atom": -0.49, "structure_is_from": "Alexandria"}], "energy_above_that_mixture_meV_per_atom": -42}, "notes_on_the_results": {"notes": ["The relaxed crystal is itself among the listed phases, one from Alexandria.", "No lower state came from starting with parallel spins."]}, "run_times": {"relaxation_and_ground_state": ["The learned potential PET-MAD, first guess at the structure, which DFT may not use (14 atoms): 11 s on 4 vCPUs (Intel Xeon).", "Our DFT code, r²SCAN single point, 5 runs (14 atoms): from 11 s (160 k-points, light settings) to 21 s (350 k-points) on 4 vCPUs, summing to 85 s.", "Our DFT code, r²SCAN relaxation, 2 runs (14 atoms): 23 s (350 k-points, 4 steps) and 61 s (160 k-points, 5 steps) on 4 vCPUs (AMD EPYC).", "Our DFT code, r²SCAN single point with band energies (14 atoms, 225 k-points, bands at 109 k-points): 38 s on 4 vCPUs (Intel Xeon Platinum 8488C).", "Our DFT code, r²SCAN single point with density of states (14 atoms, 108 k-points, 864-point k-mesh for the density of states): 34 s on 4 vCPUs (Intel Xeon Platinum 8175M).", "Our DFT code, r²SCAN+SOC single point with density of states (14 atoms, 108 k-points, 864-point k-mesh for the density of states): 31 s on 16 vCPUs (AMD EPYC).", "Together these used 25 vCPU-minutes."]}}